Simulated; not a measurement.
{"formula": "CeTe3", "space_group": "Cmcm", "property": "sound speeds, the Debye temperature, and rough estimates of the thermal conductivity", "method": {"name": "Christoffel's equation for sound, starting from the crystal as relaxed in rev-vdW-DF2", "program": "VASP 6.6.1", "run_in": "rev-vdW-DF2", "by_quantity": ["Debye temperature, longitudinal speed of sound, transverse speed of sound: rev-vdW-DF2, from the elastic constants"], "in_general": "The elastic constants, from strained cells in the ground state's own method, give the speeds and the Debye temperature. Cahill's model gives the conductivity of a glass, and Slack's formula a rough one for the crystal, with no scattering calculated and the anharmonicity guessed from Poisson's ratio. In our test on 51 measured crystals, with r²SCAN's elastic constants, Slack's was typically off by a factor of 2.6, either way. The ground state's own program gives the stresses. Our own scripts fit the elastic constants to them, and apply the published formulas.", "caveats": ["The ground state's runs didn't search the filling of the open d or f shell, so a state of lower energy, perhaps with a gap, may have been missed."]}, "caution": "Some of these results are doubtful; see the notes after them.", "structure": {"cell": {"a": 4.404, "b": 25.477, "c": 4.41}, "sites": [["Ce", "4c", 0, 0.168, 0.25], ["Te", "4c", 0, 0.2964, 0.25], ["Te", "4c", 0, 0.5716, 0.25], ["Te", "4c", 0, 0.9286, 0.25]], "relaxed_in": "rev-vdW-DF2", "starting_structure": "a calculated one from the Materials Project"}, "values": {"longitudinal_sound_speed_of_a_polycrystal_in_km/s": 3.19, "shear_sound_speed_of_a_polycrystal_in_km/s": 1.78, "Debye_mean_of_the_sound_speeds_in_km/s": 1.91, "highest_sound_speed_in_any_direction_in_km/s": 4.18, "lowest_sound_speed_in_any_direction_in_km/s": 1.43, "acoustic_impedance_of_a_polycrystal_in_MRayl": 22.4, "Debye_temperature_from_the_elastic_constants_in_K": 181, "least_lattice_thermal_conductivity_at_300_K_by_Cahill's_model_in_W/(m_K)": 0.37, "lattice_thermal_conductivity_at_300_K_by_Slack's_formula_in_W/(m_K)": null}, "notes_on_the_results": {"notes": ["Sound, from the elastic constants by VASP's rev-vdW-DF2: in a polycrystal 3.19 km/s lengthwise and 1.78 in shear, from a bulk modulus of 41.6 GPa, a shear modulus of 22.4 GPa and a density of 7.02 g/cm³. Its acoustic impedance is 22.4 MRayl.", "The three waves' speeds in km/s are 3.68, 2.55 and 1.43 along a; 2.67, 1.43 and 1.43 along b. Over all directions they range from 1.43 to 4.18.", "Debye temperature: 181 K, from a mean speed of 1.91 km/s, which is over the single crystal's directions and weights the slowest waves most.", "Cahill's model gives 0.37 W/(m K) at 300 K for the conductivity that its lattice would have as a glass, which is roughly the least that it could have.", "In rev-vdW-DF2 it is a metal, whose electrons carry and scatter heat, so Slack's estimate is left out.", "A strain moves atoms by up to 0.08 Å, so a constant may depend on the strain's size."]}, "run_times": {"this_calculation": ["The learned potential PET-OMat, finite-difference Hessian to precondition DFT's relaxation, 7 runs (8 atoms): 13 to 14 s each on 4 vCPUs (AMD EPYC), summing to 93 s.", "VASP, rev-vdW-DF2 relaxation in a fixed cell for the elastic constants, 7 runs (8 atoms, 15×15×15 k-mesh, spin-polarised): from 1.8 h (3 steps) to 8.3 h (4 steps) on 16 vCPUs, summing to 36 h.", "VASP, rev-vdW-DF2 single point for the elastic constants (8 atoms, 15×15×15 k-mesh, spin-polarised): 48 min on 16 vCPUs (AMD EPYC).", "Together these used 586 vCPU-hours."]}}